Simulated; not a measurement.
{"formula": "TaV4W", "space_group": "F-43m", "property": "surface energy and work function", "of": {"face": "(1 1 1)", "terminations": ["3 V, with W at 1.52 Å beneath it as cut", "Ta, with V at 0.51 Å beneath it as cut"]}, "method": {"name": "r²SCAN on a slab", "program": "dft", "known_error": "In our r²SCAN tests, work functions were 0.2 eV too low on average and up to 0.7 (37 faces of 16 crystals), and five elements' mean surface energies within 21% of measurement; compounds' are untested."}, "notes": ["The surface stress is rough: in our test on one face of a metal, it went from 0.8 to 1.9 N/m with the mesh and the thickness.", "The cut breaks 28.0 Ta–V (2.91 Å), 14.0 V–V (2.48 Å), 14.0 V–W (2.91 Å) and 4.7 Ta–W (3.04 Å) bonds per nm², for the two new faces together.", "The slab's two sides differ, so its energy and stress are their means, and any pair of numbers is in the order of the terminations.", "The slab is bare and stoichiometric. A learned potential (PET-OMat) chose its cut and starting positions, from which r²SCAN relaxed it, with its middle held. A reconstruction may have been missed, and no other thickness was tried.", "The values leave out spin–orbit coupling."], "values": {"mean_surface_energy_J_per_m2": 3.36, "work_function_eV": [4.74, 4.06], "mean_tensile_surface_stress_averaged_over_directions_N_per_m": 3.3, "outer_atoms_move_out_from_slab_middle_A": [{"V": -0.08}, {"Ta": -0.2}]}, "structure": {"cell": {"a": 7.029}, "sites": [["Ta", "4a", 0, 0, 0], ["V", "16e", 0.625, 0.625, 0.625], ["W", "4c", 0.25, 0.25, 0.25]], "relaxed_in": "r²SCAN", "starting_structure": "a calculated one from the Open Quantum Materials Database", "slab": {"atoms": 24, "thickness_A": 16.2, "surface_cell": {"a": 4.97, "b": 4.97, "gamma": 120.0}}}, "ground_state": {"method": "r²SCAN", "program": "dft", "energy_above_hull_meV_per_atom": 0, "magnetic_order": "none"}, "notes_on_the_results": {"notes": ["Another cut of this face gives 3.36 J/m², as the mean of its two sides."]}, "run_times": {"this_property": ["The learned potential PET-OMat, first guess at the structure, which DFT may not use (6 atoms): 9 s on 4 vCPUs (Intel Xeon).", "The learned potential PET-OMat, screening and relaxations of candidate slabs, 3 runs (at most 112 atoms): from 39 s (1 face) to 1.7 min (7 faces) on 16 vCPUs, summing to 3.3 min.", "r²SCAN relaxation in a fixed cell, 7 runs (cell with vacuum): from 20 s (24 atoms, 64 k-points, 5 steps) to 3.2 min (30 atoms, 64 k-points, 8 steps) on 16 vCPUs, summing to 10 min.", "r²SCAN single point, 9 runs: from 24 s (24 atoms, 121 k-points, cell with vacuum) to 90 s (48 atoms, 66 k-points, cell with vacuum) on 16 vCPUs, summing to 7.7 min.", "r²SCAN single point, 3 runs (6 atoms): from 51 s (1,936 k-points) to 3.3 min (3,751 k-points) on 4 vCPUs, summing to 5.0 min.", "Together these used 6.1 vCPU-hours.", "These runs were for 7 cuts of its faces together."]}}